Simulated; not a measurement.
{"formula": "Fe3TeO8", "space_group": "P2", "property": "Bader charges", "method": {"name": "r²SCAN+U (U = 2.5 eV on Fe), with Bader's analysis of the density", "program": "our DFT code", "known_error": "In our tests on over 100 crystals, our DFT code's and VASP's mean charges of an element differed by 0.01 e in the median, and by about 0.3 e at most, in perchlorates, where our DFT code's match a calculation with all the electrons."}, "notes": ["Sites are numbered by element in the order of the structure's list, and are given only where an element's atoms differ by 0.05 e or more.", "A Bader charge is not an oxidation state: in a salt it's usually smaller, and in an alloy it also counts how the atoms share the space.", "Our own script averages the atoms' charges, and gives any maximum of the density on a bond between two like atoms of a non-metal or metalloid to those atoms.", "The values leave out spin–orbit coupling.", "The remaining notes are on the crystal's structure and ground state.", "In our tests on oxides, the gap in r²SCAN with a U missed measured ones by 0.5 eV on average, and was about as often too wide as too narrow.", "r²SCAN+U can choose the wrong magnetic order, or give one to a crystal that really has none."], "structure": {"cell": {"a": 4.554, "b": 5.546, "c": 4.953, "beta": 90.86}, "sites": [["Fe", "1a", 0, 0, 0], ["Fe", "1b", 0, 0.3188, 0.5], ["Fe", "1c", 0.5, 0.4798, 0], ["Te", "1d", 0.5, 0.8096, 0.5], ["O", "2e", 0.2098, 0.275, 0.8165], ["O", "2e", 0.247, 0.0443, 0.334], ["O", "2e", 0.2741, 0.7759, 0.8206], ["O", "2e", 0.269, 0.5507, 0.3315]], "relaxed_in": "r²SCAN+U (U = 2.5 eV on Fe)", "starting_structure": "a calculated one from the Alexandria database"}, "values": {"mean_charges_e": {"Fe": 1.99, "Te": 3.46, "O": -1.18}, "charges_of_unlike_sites_e": {"O1": -1.08, "O2": -1.21, "O3": -1.22, "O4": -1.2}, "mean_basin_volumes_Å3": {"Fe": 7.4, "Te": 8.4, "O": 11.8}}, "ground_state": {"method": "r²SCAN+U", "program": "our DFT code", "energy_above_hull_meV_per_atom": 71, "magnetic_order": "ferrimagnetic"}, "run_times": {"this_property": ["Our DFT code, r²SCAN+U single point with Bader charges (12 atoms, 300 k-points, spin-polarised): 48 s on 16 vCPUs (AMD EPYC)."]}}